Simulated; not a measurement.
{"formula": "C12H12EuNaO12", "space_group": "C222_1", "property": "electric field gradients and quadrupole couplings", "method": {"name": "r²SCAN+rVV10", "program": "dft", "known_error": "In our tests on 74 crystals, none a known magnet or with a U, 83 quadrupole couplings lay typically 10% from the measured ones, but small ones can be far off, and in four salts with nearly degenerate d orbitals Fe's Mössbauer splittings were mostly 1.6 to 3 times too large."}, "notes": ["The gradients are for atoms at rest. Vzz is the tensor's principal value of largest size. A coupling is the size of eQVzz/h, for the isotope's tabulated quadrupole moment Q (Stone, IAEA, INDC(NDS)-0833, 2021). A site's number counts its element's sites in the structure's order.", "Spin–orbit coupling is left out, which can move the gradients at and beside Eu. In our tests it moved some heavy elements' by next to nothing, and Bi's in Bi₂Se₃ by over half.", "The gradients are those of the magnetic state, whose order, uneven filling of the orbitals or slight distortion can give a site a gradient or an asymmetry that the structure's symmetry forbids. Where it makes a site's atoms differ, the largest is given. An NQR line leaves out the hyperfine field of that order, which would split it.", "Our tests had no ²H. Where water or a CH₃, NH₃ or NH₄ group turns, a measured coupling is an average, and can be far smaller.", "The remaining notes are on the crystal's structure and ground state.", "r²SCAN puts Eu's filled 4f levels too high, which narrows the gap of a compound of divalent Eu or closes it, and its volume can be 5% too small. It also binds trivalent Eu too weakly, by about 0.6 eV for each Eu atom beyond its usual error, in our test against measurement.", "Beside the open 4f shell of trivalent Ce, Eu or Yb, the gap in r²SCAN+rVV10 usually opens at the 4f levels, and was 4 to 8 times too narrow in our tests on five oxides.", "r²SCAN+rVV10 can choose the wrong magnetic order, or give one to a crystal that really has none."], "caution": "Some of these results are doubtful; see the notes after them.", "structure": {"cell": {"a": 6.805, "b": 30.416, "c": 7.496}, "sites": [["Na", "4b", 0, 0.1404, 0.25], ["Eu", "4b", 0, 0.6944, 0.25], ["H", "8c", 0.1203, 0.1045, 0.5978], ["H", "8c", 0.1124, 0.3478, 0.3769], ["H", "8c", 0.107, 0.1002, 0.9134], ["H", "8c", 0.2227, 0.2886, 0.23], ["H", "8c", 0.1865, 0.0494, 0.2256], ["H", "8c", 0.1866, 0.0324, 0.7763], ["C", "4b", 0, 0.4136, 0.25], ["C", "4b", 0, 0.4627, 0.25], ["C", "4b", 0, 0.554, 0.25], ["C", "4b", 0, 0.6027, 0.25], ["C", "8c", 0.0909, 0.2847, 0.3118], ["C", "8c", 0.1044, 0.2417, 0.4141], ["C", "8c", 0.1769, 0.4857, 0.2642], ["C", "8c", 0.1774, 0.4688, 0.7366], ["O", "8c", 0.012, 0.1012, 0.5151], ["O", "8c", 0.0396, 0.241, 0.5699], ["O", "8c", 0.0774, 0.3194, 0.4376], ["O", "8c", 0.1598, 0.3935, 0.281], ["O", "8c", 0.1611, 0.3764, 0.739], ["O", "8c", 0.1776, 0.2089, 0.3347]], "relaxed_in": "r²SCAN+rVV10", "starting_structure": "a measured one from the Crystallography Open Database"}, "values": {"sites": {"Na": {"Vzz_1e21_V_per_m2": -0.69, "asymmetry": 0.06, "Vzz_axis": "at 37° to its shortest bond (to O)", "isotope": "23Na", "quadrupole_coupling_size_MHz": 1.74, "highest_NQR_line_MHz": 0.869}, "Eu": {"Vzz_1e21_V_per_m2": null}, "H1": {"Vzz_1e21_V_per_m2": 4.04, "asymmetry": 0.13, "isotope": "2H", "quadrupole_coupling_size_MHz": 0.279, "highest_NQR_line_MHz": 0.218}, "H2": {"Vzz_1e21_V_per_m2": 2.44, "asymmetry": 0.19, "isotope": "2H", "quadrupole_coupling_size_MHz": 0.169, "highest_NQR_line_MHz": 0.135}, "H3": {"Vzz_1e21_V_per_m2": 3.83, "asymmetry": 0.13, "isotope": "2H", "quadrupole_coupling_size_MHz": 0.264, "highest_NQR_line_MHz": 0.207}, "H4": {"Vzz_1e21_V_per_m2": 2.49, "asymmetry": 0.07, "isotope": "2H", "quadrupole_coupling_size_MHz": 0.172, "highest_NQR_line_MHz": 0.132}, "H5": {"Vzz_1e21_V_per_m2": 2.87, "asymmetry": 0.06, "isotope": "2H", "quadrupole_coupling_size_MHz": 0.198, "highest_NQR_line_MHz": 0.151}, "H6": {"Vzz_1e21_V_per_m2": 2.9, "asymmetry": 0.05, "isotope": "2H", "quadrupole_coupling_size_MHz": 0.201, "highest_NQR_line_MHz": 0.153}, "C1": {"Vzz_1e21_V_per_m2": 3.96, "asymmetry": 0.41}, "C2": {"Vzz_1e21_V_per_m2": 2.61, "asymmetry": 0.53}, "C3": {"Vzz_1e21_V_per_m2": 2.47, "asymmetry": 0.57}, "C4": {"Vzz_1e21_V_per_m2": 3.91, "asymmetry": 0.46}, "C5": {"Vzz_1e21_V_per_m2": 3.68, "asymmetry": 0.37}, "C6": {"Vzz_1e21_V_per_m2": 4.08, "asymmetry": 0.34}, "C7": {"Vzz_1e21_V_per_m2": 3.23, "asymmetry": 0.11}, "C8": {"Vzz_1e21_V_per_m2": 3.42, "asymmetry": 0.1}, "O1": {"Vzz_1e21_V_per_m2": -14.7, "asymmetry": 0.83, "isotope": "17O", "quadrupole_coupling_size_MHz": 9.09, "highest_NQR_line_MHz": 2.47}, "O2": {"Vzz_1e21_V_per_m2": -13.1, "asymmetry": 0.38, "isotope": "17O", "quadrupole_coupling_size_MHz": 8.08, "highest_NQR_line_MHz": 2.36}, "O3": {"Vzz_1e21_V_per_m2": -15.6, "asymmetry": 0.91, "isotope": "17O", "quadrupole_coupling_size_MHz": 9.67, "highest_NQR_line_MHz": 2.6}, "O4": {"Vzz_1e21_V_per_m2": -12.4, "asymmetry": 0.63, "isotope": "17O", "quadrupole_coupling_size_MHz": 7.7, "highest_NQR_line_MHz": 2.17}, "O5": {"Vzz_1e21_V_per_m2": -10.6, "asymmetry": 0.79, "isotope": "17O", "quadrupole_coupling_size_MHz": 6.54, "highest_NQR_line_MHz": 1.79}, "O6": {"Vzz_1e21_V_per_m2": -12.1, "asymmetry": 0.76, "isotope": "17O", "quadrupole_coupling_size_MHz": 7.48, "highest_NQR_line_MHz": 2.06}}}, "ground_state": {"method": "r²SCAN+rVV10", "program": "dft", "energy_above_hull_meV_per_atom": 141, "magnetic_order": "ferromagnetic", "kind_of_order_is_decided_in_this_method": false}, "notes_on_the_results": {"notes": ["In 10²¹ V/m², Vzz comes out as +3.94 (asymmetry 0.97) at Eu. That isn't given as a value, since the f shell isn't half full, and this calculation can't be relied on for which of its orbitals are filled.", "Among the atoms of Na, Vzz lies along 2 different directions.", "Where the asymmetry is near 1, Vzz's sign and axis say little.", "The remaining notes are on the crystal's structure and ground state.", "Its Eu has a moment of about 6 μB, which marks it as trivalent, or nearly so. The real trivalent ion has no moment in its ground state, since its orbital moment, which is left out here, cancels its spin. r²SCAN+rVV10 also puts its one empty majority-spin 4f level at or just above the Fermi level, which closes any real gap or makes it far too narrow.", "The magnetic order is undecided, since the lowest states are too close to rank with confidence."]}, "run_times": {"this_property": ["r²SCAN+rVV10 single point with electric field gradients (76 atoms, 48 k-points, spin-polarised): 4.4 min on 16 vCPUs (AMD EPYC)."]}}